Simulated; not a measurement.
{"formula": "K3TaPo2Se2", "space_group": "Fmm2", "property": "Bader charges", "method": {"name": "r²SCAN+rVV10, with Bader's analysis of the density", "program": "our DFT code", "known_error": "In our tests on over 100 crystals, our DFT code's and VASP's mean charges of an element differed by 0.01 e in the median, and by about 0.3 e at most, in perchlorates, where our DFT code's match a calculation with all the electrons."}, "notes": ["A Bader charge is not an oxidation state: in a salt it's usually smaller, and in an alloy it also counts how the atoms share the space.", "Our own script averages the atoms' charges, and gives any maximum of the density on a bond between two like atoms of a non-metal or metalloid to those atoms.", "The values leave out spin–orbit coupling.", "The remaining notes are on the crystal's structure and ground state.", "Nearly all the compounds of Po from which the hull is built are copies of like elements' compounds, so a missing competing phase is likelier than usual.", "Without spin–orbit coupling, the gap in r²SCAN+rVV10 of a compound of Pb, Bi or Po can be far wider than the real one, as it is in PbTe and Bi₂Te₃.", "With spin–orbit coupling a gap in r²SCAN+rVV10 is usually too narrow, so it needn't be nearer the real one than the gap without."], "structure": {"cell": {"a": 11.049, "b": 12.301, "c": 8.581}, "sites": [["K", "4a", 0, 0, 0], ["K", "8b", 0.25, 0.25, 0.0915], ["Ta", "4a", 0, 0, 0.5222], ["Po", "8c", 0, 0.1841, 0.3432], ["Se", "8d", 0.1752, 0, 0.6829]], "relaxed_in": "r²SCAN+rVV10", "starting_structure": "a guess, made by putting other elements into another crystal's structure, with its cell estimated from like compounds, by learned potentials and a fit to DFT's volumes"}, "values": {"mean_charges_e": {"K": 0.8, "Ta": 1.6, "Po": -0.97, "Se": -1.03}, "mean_basin_volumes_Å3": {"K": 23.4, "Ta": 18.2, "Po": 57.1, "Se": 44.5}}, "ground_state": {"method": "r²SCAN+rVV10", "program": "our DFT code", "energy_above_hull_meV_per_atom": 38, "magnetic_order": "none"}, "run_times": {"this_property": ["Our DFT code, r²SCAN+rVV10 single point with Bader charges (8 atoms, 189 k-points): 93 s on 4 vCPUs (Intel Xeon)."]}}